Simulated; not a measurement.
{"material": "amorphous SiO₂/largely crystalline HfO₂ with an oxide layer of 75% Mg and 25% W", "family": "dipole layers between amorphous silica and largely crystalline hafnia", "design": {"dopant": "Mg", "codopant": "W", "share": 25}, "added_cations_1e14_per_cm2": {"Mg": 5.44, "W": 1.81}, "method": "Learned potentials made this structure. NEP89 quenched the two films, and PET-MAD relaxed them, and then, with every mass set to 25 u, melted the middle of the stack at 5000 K, held it at 3200 K for 4.5 ps, cooled it to 1400 K in 9 ps and then to 100 K, and relaxed it. r²SCAN at 500 eV (PAW, Γ point, dipole correction) then relaxed it for up to 12 steps, towards 0.12 eV/Å. Atoms tagged 0 stayed where the potentials put them, and those tagged 2 moved as one body. The undoped stacks' and crystalline oxides' values were calculated beforehand in the DFT code, with the same PAW files. A threshold shift is the vacuum step of a blank, which is the same stack with a layer of HfO₂, less this stack's.", "check_against_measurements": "This method missed its check: for six elements, differences between mean shifts were 0.32 V off, where 0.25 was allowed and predicting no change gives 0.44. That supports a large change's direction, and not its size. The other quantities are unchecked. No measured shift was compared for W.", "limits": "There is no silicon channel, gate metal or fixed charge, and the layer was put at the interface by hand. The potentials have no explicit long-range electrostatics. PET-MAD's energies favour large dipoles more than r²SCAN's do, so it probably exaggerates differences between layers. The slab's free faces can set its gap. The melt's height is fixed by an assumed volume for each oxide, which the added thickness mostly repeats.", "note": "This is one small glass. Its step scatters from glass to glass by 0.6 to 1.2 V, depending on the layer, so only the mean of many is a prediction. A state's shares are as the DFT code divides it among the atoms, and another division would give other shares.", "zero_of_the_shifts": "The blank only adds HfO₂ to HfO₂, which should shift nothing, yet its vacuum step lies 0.26 ± 0.05 V from that of the stack with no layer, for an unknown cause. So the zero of these shifts is unsure by about that much, and those from the blank were mostly more negative than the measured ones. This layer's mean shift is negative from the blank and positive from the stack with no layer, so the calculation doesn't show which way it moves a threshold.", "threshold_shift_of_all_cells_V": {"mean": -0.252, "standard_error": 0.067, "cells": 127, "mean_from_the_stack_with_no_layer": 0.016}, "r2SCAN": {"vacuum_step_hafnia_less_silica_eV": -2.38, "slab_gap_eV": 3.424, "highest_filled_state_shares": {"O": 0.95, "Si": 0.03, "Hf": 0.0, "Mg": 0.01, "W": 0.01}, "lowest_empty_state_shares": {"O": 0.39, "Si": 0.0, "Hf": 0.61, "Mg": 0.0, "W": 0.0}, "threshold_shift_V": 0.703, "largest_force_left_eV_per_angstrom": 0.039, "dopants": {"Mg": {"effective_coordination_number": 4.38, "oxygen_bond_angstrom": 2.023, "share_of_its_oxygens_on_Si": 0.35, "share_of_its_oxygens_on_Hf": 0.48}, "W": {"effective_coordination_number": 3.8, "oxygen_bond_angstrom": 1.785, "share_of_its_oxygens_on_Si": 0.0, "share_of_its_oxygens_on_Hf": 0.38}}, "Si_O_Si_bridges": 44, "oxygens_on_one_Si": 7, "O_O_bonds": 0}, "structure_from_the_learned_potentials": {"cell_angstrom": [10.5, 10.5, 29.0], "elements": "O O O O Si O O Si Si Si O O Si O O O O Si Si O O O O O Si Si O Si O O O O O Si Si Si O Si Si Si Si O O O O O O Si O O O O O O O O O O Si Si Si O O Si O O Si O O O Si O O O Hf O O Hf O O O Hf O O Hf O Hf Hf O O O O Hf Hf Hf O O O Hf Hf O O O O O O O Hf Hf Hf Hf O O Hf Hf O O O O Hf O O Hf Hf O Hf O Hf O O O Hf O O O O O O Hf O O O O O O O Mg W Mg O O Mg O O Mg O O O O O W Mg Mg O", "tags": "01001011111001110110111010011010100000000111001001101010000100000110111021211212122221222112111221122222221111111222111112112112121212122222121111111111111111111111", "positions_angstrom": [[6.782, 2.084, 7.569], [7.774, 1.888, 18.034], [2.41, 1.189, 8.367], [6.141, 0.869, 5.33], [0.678, 6.99, 11.65], [6.708, 7.78, 6.598], [2.307, 6.746, 11.527], [9.045, 1.551, 11.808], [10.04, 4.429, 11.176], [3.988, 9.56, 11.998], [2.668, 3.494, 12.327], [4.824, 8.987, 5.45], [7.979, 6.825, 7.016], [5.125, 2.675, 12.008], [4.597, 6.059, 10.094], [0.886, 3.894, 10.41], [10.348, 5.186, 8.251], [2.609, 0.396, 9.792], [9.567, 6.348, 9.202], [9.706, 1.882, 7.972], [1.961, 1.53, 10.754], [5.131, 8.789, 14.703], [0.069, 7.207, 10.127], [5.014, 4.557, 7.766], [5.945, 1.363, 11.594], [10.426, 5.354, 6.636], [1.465, 5.712, 6.184], [2.267, 3.143, 10.805], [2.023, 9.414, 9.458], [2.702, 5.34, 8.462], [8.932, 5.235, 10.237], [10.083, 3.88, 6.079], [9.334, 3.149, 11.83], [9.359, 0.531, 8.806], [7.016, 2.098, 5.956], [4.957, 0.007, 6.058], [5.346, 5.989, 5.508], [6.513, 0.741, 8.426], [1.21, 9.049, 8.09], [5.143, 7.518, 6.118], [9.977, 2.309, 6.425], [4.555, 8.038, 11.791], [7.442, 1.46, 12.189], [0.567, 9.762, 17.831], [9.336, 6.486, 6.14], [7.905, 10.429, 8.445], [3.958, 10.43, 10.583], [2.366, 6.455, 7.335], [0.948, 1.643, 6.09], [5.377, 10.487, 12.587], [6.131, 1.144, 9.977], [7.331, 5.355, 7.205], [0.084, 8.184, 12.525], [8.602, 1.874, 5.616], [3.583, 3.563, 9.886], [1.222, 7.476, 7.88], [6.362, 3.542, 5.556], [3.753, 7.246, 6.981], [2.174, 0.802, 6.77], [3.935, 6.55, 11.537], [5.979, 4.816, 6.486], [10.334, 9.829, 8.365], [5.356, 10.391, 7.655], [4.13, 4.898, 9.083], [1.809, 9.721, 6.742], [9.689, 0.738, 13.003], [4.178, 3.756, 12.9], [3.577, 0.885, 5.95], [9.403, 0.913, 10.364], [4.434, 5.368, 12.55], [6.063, 9.976, 14.276], [8.545, 7.534, 8.336], [7.748, 5.657, 21.844], [4.938, 2.16, 17.734], [2.496, 6.776, 22.141], [2.526, 7.048, 19.876], [2.665, 9.668, 12.813], [9.498, 1.524, 22.142], [2.406, 9.598, 19.659], [7.746, 8.183, 21.652], [1.286, 4.604, 18.497], [4.246, 4.192, 23.241], [4.238, 2.935, 21.658], [5.996, 8.148, 23.604], [2.496, 1.527, 22.142], [9.068, 4.804, 16.85], [5.998, 6.774, 22.136], [4.245, 9.441, 23.239], [2.499, 5.342, 23.67], [9.508, 1.716, 19.98], [1.313, 1.198, 14.3], [0.743, 8.182, 21.654], [7.768, 8.372, 19.514], [2.428, 0.361, 17.959], [4.442, 3.096, 19.389], [5.999, 5.34, 23.664], [0.744, 2.933, 21.659], [6.074, 9.581, 19.806], [6.142, 0.54, 18.317], [5.997, 1.525, 22.14], [9.497, 2.897, 23.612], [2.494, 8.149, 23.61], [5.996, 0.089, 23.667], [2.497, 0.091, 23.668], [4.246, 0.41, 21.848], [7.746, 2.932, 21.656], [6.276, 4.319, 19.394], [1.014, 8.374, 16.31], [7.849, 3.11, 19.613], [0.658, 3.083, 19.523], [4.272, 8.579, 19.57], [8.366, 6.307, 14.499], [7.617, 9.649, 14.041], [0.746, 9.438, 23.239], [7.747, 9.437, 23.237], [9.497, 0.087, 23.669], [4.364, 3.459, 14.427], [0.548, 7.188, 17.971], [5.88, 7.063, 20.013], [9.37, 0.55, 18.133], [9.521, 7.096, 20.069], [7.747, 0.408, 21.85], [2.486, 6.079, 18.054], [5.906, 5.946, 18.228], [9.496, 8.146, 23.607], [0.614, 8.468, 19.598], [4.027, 4.81, 18.407], [7.748, 4.191, 23.237], [4.342, 10.125, 18.113], [9.495, 5.34, 23.666], [6.01, 1.765, 20.021], [0.747, 4.189, 23.243], [6.022, 0.823, 15.205], [5.995, 2.9, 23.608], [10.379, 8.957, 14.93], [0.747, 0.406, 21.849], [0.748, 5.655, 21.85], [2.495, 2.899, 23.614], [9.498, 6.774, 22.137], [4.238, 8.185, 21.654], [7.726, 9.8, 17.86], [4.245, 5.659, 21.849], [6.343, 5.202, 16.353], [0.049, 5.573, 12.212], [0.641, 1.782, 17.979], [2.577, 9.578, 16.37], [8.975, 8.175, 13.829], [7.942, 4.891, 15.499], [3.974, 8.197, 16.018], [7.707, 6.877, 18.166], [4.424, 7.39, 17.862], [9.555, 5.876, 18.45], [0.644, 3.651, 15.363], [9.659, 1.159, 16.075], [8.297, 1.103, 14.515], [2.64, 1.821, 16.506], [7.961, 3.309, 14.715], [2.619, 2.093, 19.754], [9.43, 4.255, 19.569], [2.425, 6.893, 16.189], [0.869, 2.01, 15.759], [4.554, 2.137, 15.731], [0.787, 9.982, 13.28], [9.441, 9.607, 19.711]]}, "structure_after_r2SCAN": {"cell_angstrom": [10.5, 10.5, 29.0], "elements": "O O O O Si O O Si Si Si O O Si O O O O Si Si O O O O O Si Si O Si O O O O O Si Si Si O Si Si Si Si O O O O O O Si O O O O O O O O O O Si Si Si O O Si O O Si O O O Si O O O Hf O O Hf O O O Hf O O Hf O Hf Hf O O O O Hf Hf Hf O O O Hf Hf O O O O O O O Hf Hf Hf Hf O O Hf Hf O O O O Hf O O Hf Hf O Hf O Hf O O O Hf O O O O O O Hf O O O O O O O Mg W Mg O O Mg O O Mg O O O O O W Mg Mg O", "tags": "01001011111001110110111010011010100000000111001001101010000100000110111021211212122221222112111221122222221111111222111112112112121212122222121111111111111111111111", "positions_angstrom": [[6.782, 2.084, 7.569], [8.306, 2.039, 17.884], [2.41, 1.189, 8.367], [6.141, 0.869, 5.33], [0.828, 7.08, 11.557], [6.708, 7.78, 6.598], [2.449, 6.853, 11.414], [9.216, 1.634, 11.779], [10.177, 4.512, 11.176], [4.194, 9.605, 11.955], [2.829, 3.494, 12.354], [4.824, 8.987, 5.45], [7.979, 6.825, 7.016], [5.298, 2.766, 11.974], [4.666, 6.1, 10.004], [1.017, 3.934, 10.432], [10.348, 5.186, 8.251], [2.654, 0.397, 9.784], [9.596, 6.375, 9.19], [9.706, 1.882, 7.972], [2.046, 1.53, 10.786], [5.547, 8.85, 14.525], [0.122, 7.25, 10.079], [5.014, 4.557, 7.766], [6.124, 1.461, 11.568], [10.426, 5.354, 6.636], [1.465, 5.712, 6.184], [2.368, 3.144, 10.846], [2.04, 9.426, 9.456], [2.702, 5.34, 8.462], [9.018, 5.284, 10.277], [10.083, 3.88, 6.079], [9.486, 3.229, 11.832], [9.359, 0.531, 8.806], [7.016, 2.098, 5.956], [4.957, 0.007, 6.058], [5.346, 5.989, 5.508], [6.513, 0.741, 8.426], [1.21, 9.049, 8.09], [5.143, 7.518, 6.118], [9.977, 2.309, 6.425], [4.748, 8.089, 11.702], [7.618, 1.551, 12.161], [1.094, 9.894, 17.661], [9.336, 6.486, 6.14], [7.905, 10.429, 8.445], [4.028, 10.435, 10.537], [2.366, 6.455, 7.335], [0.948, 1.643, 6.09], [5.597, 10.561, 12.508], [6.194, 1.185, 9.971], [7.331, 5.355, 7.205], [0.304, 8.328, 12.4], [8.602, 1.874, 5.616], [3.652, 3.562, 9.898], [1.222, 7.476, 7.88], [6.362, 3.542, 5.556], [3.753, 7.246, 6.981], [2.174, 0.802, 6.77], [4.067, 6.628, 11.446], [5.979, 4.816, 6.486], [10.334, 9.829, 8.365], [5.356, 10.391, 7.655], [4.13, 4.898, 9.083], [1.809, 9.721, 6.742], [9.947, 0.868, 12.958], [4.35, 3.851, 12.852], [3.577, 0.885, 5.95], [9.48, 0.936, 10.351], [4.543, 5.449, 12.461], [6.423, 10.08, 14.122], [8.545, 7.534, 8.336], [8.317, 5.851, 21.691], [5.435, 2.306, 17.592], [3.065, 6.97, 21.988], [3.076, 7.214, 19.733], [2.936, 9.684, 12.872], [10.067, 1.719, 21.989], [2.943, 9.761, 19.494], [8.315, 8.378, 21.499], [1.864, 4.729, 18.342], [4.815, 4.387, 23.088], [4.807, 3.13, 21.505], [6.565, 8.343, 23.451], [3.065, 1.722, 21.989], [9.621, 5.043, 16.622], [6.567, 6.969, 21.983], [4.814, 9.636, 23.086], [3.068, 5.536, 23.518], [10.057, 1.879, 19.835], [1.686, 1.292, 14.122], [1.312, 8.377, 21.502], [8.313, 8.541, 19.356], [2.963, 0.469, 17.749], [4.989, 3.256, 19.246], [6.568, 5.535, 23.511], [1.313, 3.128, 21.507], [6.616, 9.752, 19.654], [6.67, 0.693, 18.167], [6.566, 1.719, 21.988], [10.066, 3.092, 23.459], [3.063, 8.344, 23.457], [6.565, 0.283, 23.514], [3.066, 0.285, 23.515], [4.815, 0.604, 21.696], [8.315, 3.127, 21.504], [6.834, 4.476, 19.252], [1.512, 8.483, 16.141], [8.403, 3.265, 19.454], [1.22, 3.22, 19.357], [4.808, 8.746, 19.414], [8.685, 6.398, 14.275], [7.976, 9.765, 13.905], [1.315, 9.632, 23.086], [8.316, 9.632, 23.084], [10.066, 0.282, 23.516], [4.648, 3.631, 14.375], [1.102, 7.329, 17.832], [6.436, 7.244, 19.87], [9.908, 0.7, 17.99], [10.077, 7.256, 19.918], [8.316, 0.602, 21.697], [3.027, 6.223, 17.904], [6.436, 6.103, 18.113], [10.065, 8.34, 23.454], [1.165, 8.626, 19.44], [4.574, 4.981, 18.318], [8.317, 4.385, 23.084], [4.878, 10.269, 17.956], [10.064, 5.534, 23.513], [6.563, 1.93, 19.871], [1.316, 4.384, 23.091], [6.408, 0.919, 15.076], [6.564, 3.095, 23.456], [10.746, 9.007, 14.858], [1.316, 0.601, 21.696], [1.318, 5.849, 21.698], [3.064, 3.094, 23.461], [10.068, 6.968, 21.984], [4.807, 8.379, 21.502], [8.26, 9.949, 17.713], [4.815, 5.853, 21.696], [6.83, 5.315, 16.267], [0.222, 5.676, 12.178], [1.173, 1.923, 17.82], [3.094, 9.671, 16.211], [9.29, 8.282, 13.732], [8.395, 5.016, 15.357], [4.454, 8.258, 15.865], [8.245, 7.035, 18.027], [4.95, 7.538, 17.719], [10.083, 6.042, 18.275], [1.11, 3.763, 15.166], [10.132, 1.289, 15.955], [8.642, 1.22, 14.489], [3.115, 1.918, 16.308], [8.364, 3.394, 14.652], [3.163, 2.272, 19.643], [9.98, 4.402, 19.354], [2.923, 6.982, 16.034], [1.335, 2.13, 15.587], [5.012, 2.282, 15.596], [1.045, 10.091, 13.154], [9.991, 9.767, 19.563]]}, "run_times": ["melt and quench of 2 cells with the learned potential PET-MAD, 64 runs (164 atoms): 1,999 to 5,488 s each on 4 vCPUs (AMD EPYC, Intel Xeon).", "r²SCAN relaxation, 128 runs (164 atoms): 104 to 896 s each on 16 vCPUs (AMD EPYC, Intel Xeon).", "HSE06 single point, 4 runs (164 atoms): 408 to 715 s each on 16 vCPUs (AMD EPYC, Intel Xeon)."]}